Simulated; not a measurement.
{"formula": "MnAu4Bi", "space_group": "P4/mmm", "property": "magnetic ground state among collinear orders", "method": {"name": "r²SCAN", "program": "dft", "known_error": "On metals of V to Ni other than oxides and halides in our tests, it told rightly whether a magnet has a net moment or is an antiferromagnet in 82 of 96, made strong magnets' net moments 14% too large on average, and gave moments to 13 of 22 that have no magnetic order. Its competing phases and elements may have used any of our builds. Put on one zero, their energies agreed within 0.13 meV per atom in nine of ten, but about one magnetic run in fifty ended in another state."}, "notes": ["The moments are spins alone, and a site's is that within a sphere whose radius is about 0.4 of its atom's shortest bond.", "A label such as Au2 counts that element's sites, in the structure's order.", "The values with spin–orbit coupling rest on a further run, with no atom moved and the spins started along c. All the others leave it out.", "Moments that are too large can reverse the polarisation's sign, as they do in iron.", "In our tests r²SCAN made most magnetic metals' net moments too large, a few by over half. A weak moment can be several times too large, and even a large one may not be real."], "caution": "Some of these results are doubtful; see the notes after them.", "structure": {"cell": {"a": 3.487, "c": 9.508}, "sites": [["Mn", "1a", 0, 0, 0], ["Au", "2g", 0, 0, 0.2997], ["Au", "2h", 0.5, 0.5, 0.146], ["Bi", "1d", 0.5, 0.5, 0.5]], "relaxed_in": "r²SCAN", "starting_structure": "a calculated one from the Alexandria database"}, "values": {"magnetic_order": "ferromagnetic", "kind_of_order_is_decided_in_this_method": false, "net_moment_μB_per_formula_unit": 4.38, "magnetisation_T": 0.44, "site_moments_μB": {"Mn": 4.27, "Au2": 0.04}, "spin_polarisation_at_fermi_level_percent": -7, "with_spin_orbit": {"sizes_of_spin_moments_μB": {"Mn": 4.26}, "net_spin_moment_μB_per_formula_unit": 4.33}, "without_it_on_the_same_k_points": {"sizes_of_spin_moments_μB": {"Mn": 4.26}, "net_spin_moment_μB_per_formula_unit": 4.34}, "list_of_orders": [{"order": "spins opposed in none of the Mn–Mn pairs at 3.49 Å, none at 4.93 Å and all at 9.51 Å", "energy_meV_per_magnetic_atom": -6.8}, {"order": "parallel spins", "energy_meV_per_magnetic_atom": 0}, {"order": "spins opposed in 1/4 of the Mn–Mn pairs at 3.49 Å, half at 4.93 Å and none at 9.51 Å", "energy_meV_per_magnetic_atom": 30}, {"order": "spins opposed in half of the Mn–Mn pairs at 3.49 Å, half at 4.93 Å and all at 9.51 Å", "energy_meV_per_magnetic_atom": 75}, {"order": "spins opposed in all of the Mn–Mn pairs at 3.49 Å, none at 4.93 Å and none at 9.51 Å", "energy_meV_per_magnetic_atom": 85}]}, "ground_state": {"method": "r²SCAN", "program": "dft", "energy_above_hull_meV_per_atom": 83}, "notes_on_the_results": {"notes": ["By their coarse meshes of k-points, the list's energies can be several meV off.", "The polarisation is averaged over about 0.1 eV, and is negative since it favours the minority spin.", "The magnetic order is undecided, since the lowest states are too close to rank with confidence. One of them has opposed spins and no net moment, and the values are for another.", "This is the lowest state found from eight collinear starts. The list's distances and energies, per Mn, are from rougher runs with fewer k-points, on the structure relaxed from parallel spins. With the two compared states relaxed and with the full k-points, the best other state lies 3.5 meV per Mn higher. The list leaves out further states, from +83 up."]}}